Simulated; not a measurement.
{"formula": "Rb3Li2NpCl9", "space_group": "P-3m1", "property": "Bader charges", "method": {"name": "r²SCAN+U (U = 1 eV on Np), with Bader's analysis of the density", "program": "our DFT code", "known_error": "In our tests on over 100 crystals, our DFT code's and VASP's mean charges of an element differed by 0.01 e in the median, and by about 0.3 e at most, in perchlorates, where our DFT code's match a calculation with all the electrons."}, "notes": ["Sites are numbered by element in the order of the structure's list, and are given only where an element's atoms differ by 0.05 e or more.", "A Bader charge is not an oxidation state: in a salt it's usually smaller, and in an alloy it also counts how the atoms share the space.", "Our own script averages the atoms' charges, and gives any maximum of the density on a bond between two like atoms of a non-metal or metalloid to those atoms.", "The values leave out spin–orbit coupling.", "The remaining notes are on the crystal's structure and ground state.", "The ground state's moments on neptunium are the spins alone, without the orbital moments that spin–orbit coupling brings. The real moments on neptunium, and their order, may be quite different, or they may vanish.", "r²SCAN+U can choose the wrong magnetic order, or give one to a crystal that really has none."], "caution": "The crystal's structure or ground state is in some doubt; see the notes after the results.", "values": {"mean_charges_e": {"Rb": 0.89, "Li": 0.91, "Np": 2.33, "Cl": -0.76}, "charges_of_unlike_sites_e": {"Cl1": -0.88, "Cl2": -0.7}, "mean_basin_volumes_Å3": {"Rb": 29.9, "Li": 3.8, "Np": 18.0, "Cl": 34.1}}, "structure": {"cell": {"a": 7.288, "c": 9.199}, "sites": [["Rb", "1a", 0, 0, 0], ["Rb", "2d", "1/3", "2/3", 0.286], ["Li", "2d", "1/3", "2/3", 0.8888], ["Np", "1b", 0, 0, 0.5], ["Cl", "3e", 0.5, 0, 0], ["Cl", "6i", 0.1678, 0.8322, 0.6647]], "relaxed_in": "r²SCAN+U (U = 1 eV on Np)", "starting_structure": "a calculated one from the Alexandria database"}, "ground_state": {"method": "r²SCAN+U", "program": "our DFT code", "energy_above_hull_meV_per_atom": 19, "magnetic_order": "ferromagnetic", "kind_of_order_is_decided_in_this_method": false}, "notes_on_the_results": {"notes": ["The remaining notes are on the crystal's structure and ground state.", "The magnetic order is undecided, since the lowest states are too close to rank with confidence. The spins lie 7.3 Å or more apart and hardly couple, so they would be paramagnetic at all but the lowest temperatures.", "The gap depends on the order: in r²SCAN+U and on the same k-points, another state, with opposed spins and no net moment, has a gap that is 0.05 eV wider."]}, "run_times": {"this_property": ["Our DFT code, r²SCAN+U single point with Bader charges (15 atoms, 144 k-points, spin-polarised): 29 s on 16 vCPUs (Intel Xeon)."]}}